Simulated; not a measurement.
{"step": "BH2* → BH* + H*", "face": "Mo(321)", "about": "Part of a network of reactions for the thermal atomic layer deposition of Mo on itself. The slab was cut from the crystal at rev-vdW-DF2's lattice (a = 3.149 Å), and is 8.2 Å thick, with its lowest 45% of atoms held. It has narrow (110) terraces, between close-packed steps. In rev-vdW-DF2's tests of this slab with Cl, CO and an adatom, a finer k-mesh than the energies' moved an energy of adsorption by up to 0.02 eV (0.9%), a wider cell (where the site was the same) by 0.010 eV (0.5%), and more held layers by 0.007 eV (0.4%), where the percentages are of those energies' mean size.", "method": "Plane-wave PAW DFT in our DFT code. rev-vdW-DF2 made the structures and vibrations, from starts that learned potentials proposed, and r²SCAN+rVV10, optB88-vdW and RPBE are single points on those structures. optB88-vdW is close kin to rev-vdW-DF2, so their agreement shows little, and RPBE has no dispersion, so it binds large fragments too weakly. A star marks what is adsorbed. Each fragment is alone in its cell on a clean face, where a film that grows is crowded and rough. Energies are electronic, with no zero-point energy unless they say so. The slab is Mo66, with its lowest 30 atoms held, in a cell of 1.11 nm² by 22.5 Å, with a dipole correction. Its k-mesh is 2×2 shifted for structures and 3×3 for energies, which are extrapolated from a Gaussian smearing of 0.2 eV. Each energy had a search for lower electronic states. rev-vdW-DF2's also tested for a magnet, and the other methods have spin only where it found one. Wavenumbers are with the slab held still, so by the reduced mass the stretch of a bond to one of its atoms is too low, by up to about half where that atom is much the lighter. Reactants and products are each at their lowest found, and apart, from runs that aren't among those timed here. Atoms count as bonded within 1.22 times the sum of their covalent radii plus 0.1 Å, and hollows of different stacking aren't told apart.", "search": "The learned potential PET-MAD began 18 scans and 40 guesses with the bonds half made, and refined the lowest, which it also tried at 24 other places. Another learned potential climbed from 32 copies of the lowest tops. DFT tried 3 of the lowest paths, and a lower one may exist. Moves between sites and conformers are taken to be faster than the step. One calculator jumped between all these structures, which is the likely cause of any warning on its trajectory's energy.", "known_errors": ["Against 15 barriers of small molecules on Ru, Rh, Ir and NiAl, derived from measurements (three are those of functionals that match molecular beams, one of them RPBE), the mean absolute error was 0.41 eV (46% of the mean size) in rev-vdW-DF2, 0.50 (55%) in r²SCAN+rVV10, 0.35 (39%) in optB88-vdW and 0.16 (18%) in RPBE. On average rev-vdW-DF2 put the 7 from the gas 0.56 eV (77%) too low, the 5 splittings on the surface 0.29 eV (31%) too low and the 3 recombinations 0.28 eV (22%) too high. In rev-vdW-DF2, 29 differences between them of over 0.2 eV (0.87 on average) were 58% off, and 86% had the right sign. So rev-vdW-DF2 missed our pass mark (0.2 eV and 25%, with differences under 50% off and 85% right in sign). RPBE met it. Trends between faces are barely tested. No measured case had a halogen, a precursor or a large ligand, or was on Mo or a silicide.", "A random 162 steps were searched again on PET-MAD alone, about three times as hard and from another seed. In rev-vdW-DF2 its top was over 0.1 eV lower (about 14% of a typical barrier) in 24, and that much higher in 11. Only 10 of the lower ones were converged saddles that lead to the products, and those were at most 0.5 eV lower.", "As a test of the program alone, VASP made r²SCAN+rVV10 single points on the same structures for 1099 steps of smaller fragments without spin. Its barriers differed from our DFT code's by a mean 0.004 eV (0.6% of their mean size), and by at most 0.03."], "outcome": "The top is a saddle that was converged on DFT's forces, with a negative curvature along its mode. DFT relaxations from its two sides gave the structures before and after it. Those could stop at 0.05 eV/Å, so either may be a shelf and no true minimum.", "top_above_the_reactants_eV": {"rev-vdW-DF2": 0.36, "r²SCAN+rVV10": 0.35, "optB88-vdW": 0.37, "RPBE": 0.35, "range": "0.02 eV, 6% of their mean size (0.02 eV without RPBE)"}, "reaction_energy_eV": {"rev-vdW-DF2": -0.11, "r²SCAN+rVV10": -0.17, "optB88-vdW": -0.13, "RPBE": -0.14, "range": "0.06 eV, 44% of their mean size (0.06 eV without RPBE)", "signs": "agree"}, "rates": {"about": "By transition-state theory, at kT/h over the highest in free energy of the top and the two sides, with no tunnelling, diffusion or count of equivalent paths. Where two fragments meet, a constant is per site, and is to be multiplied by both coverages. The adsorbate's atoms vibrate harmonically on a rigid slab, with imaginary modes and those under 50 cm⁻¹ raised to that, which understates the entropy of what is loosely bound.", "°C": [200, 300, 400], "forward": {"rev-vdW-DF2_zero_point_change_to_the_top_eV": -0.09, "rev-vdW-DF2_prefactor_over_the_top_at_300_°C_per_s": "9.1e+12", "log10_rate_constant_per_s": {"rev-vdW-DF2": [10.1, 10.7, 11.0], "r²SCAN+rVV10": [10.2, 10.8, 11.1], "optB88-vdW": [9.9, 10.5, 10.9], "RPBE": [10.2, 10.7, 11.1], "range": [0.3, 0.3, 0.2], "range_without_RPBE": [0.3, 0.3, 0.2]}}, "backward": {"rev-vdW-DF2_zero_point_change_to_the_top_eV": -0.04, "rev-vdW-DF2_prefactor_over_the_top_at_300_°C_per_s": "7.5e+12", "log10_rate_constant_per_s": {"rev-vdW-DF2": [8.3, 9.1, 9.7], "r²SCAN+rVV10": [7.7, 8.6, 9.3], "optB88-vdW": [7.9, 8.8, 9.5], "RPBE": [8.0, 8.9, 9.5], "range": [0.6, 0.5, 0.4], "range_without_RPBE": [0.6, 0.5, 0.4]}}}, "in_rev-vdW-DF2": {"apart": {"BH2*": "B to 4 Mo; H to 1 Mo (×2)", "BH*": "B to 4 Mo; H to 1 Mo", "H*": "H to 2 Mo"}, "along_the_path": {"before": {"eV_against_the_top_on_the_structures_mesh": -0.36, "parting_B1–H2_Å": 1.29, "bonded": "B to 4 Mo; H to 1 Mo (×2)"}, "top": {"eV_against_the_top_on_the_structures_mesh": 0.0, "parting_B1–H2_Å": 1.79, "bonded": "B to 4 Mo; H to 2 Mo; H to 1 Mo"}, "after": {"eV_against_the_top_on_the_structures_mesh": -0.34, "parting_B1–H2_Å": 2.99, "bonded": "B to 4 Mo; H to 2 Mo; H to 1 Mo"}}, "at_the_top": {"bonds_to_the_slab_Å": {"B1–Mo(s)": [2.22, 2.27, 2.31, 2.37], "H2–Mo(s)": [1.87, 2.13], "H3–Mo(s)": [2.04]}, "own_bonds_Å": {"B1–H3": 1.28}, "bader_charge_e": -0.95, "bader_charges_e": {"B1": -0.04, "H2": -0.37, "H3": -0.55}, "work_function_eV": {"clean": 4.45, "with_it": 4.5}, "d_band_centre_of_the_bonded_atoms_when_clean_eV": -0.19, "largest_move_of_a_slab_atom_Å": 0.12, "wavenumbers_cm-1": "763i 271 409 494 517 707 896 1374 1995", "structure_Å": "B1 0.00 0.00 0.26; H2 -1.36 -0.62 1.24; H3 0.81 0.56 1.07; Mo(s) -1.14 0.58 -1.56; Mo(s) 0.94 -1.34 -1.46; Mo(s) 1.79 1.06 -0.65; Mo(s) -1.09 -2.02 0.03; Mo(s) -3.10 -0.21 0.08"}}, "run_times": ["a search for a fragment's poses with the learned potential PET-MAD (69 atoms): 102 s on 16 vCPUs (AMD EPYC).", "a search for a step's saddles with the learned potential PET-MAD (69 atoms): 197 s on 16 vCPUs (Intel Xeon).", "rev-vdW-DF2 search for a saddle and its ends in our DFT code, with the learned potential PET-MAD choosing the steps, 2 runs (69 atoms): 656 to 1,528 s each on 16 vCPUs (Intel Xeon).", "rev-vdW-DF2 relaxation of a slab in our DFT code (66 atoms): 29 s on 16 vCPUs (AMD EPYC).", "rev-vdW-DF2 single point on a slab in our DFT code, with a search for lower electronic states, 3 runs (66 to 69 atoms): 15 to 332 s each on 16 vCPUs (AMD EPYC).", "r²SCAN+rVV10 single point on a slab in our DFT code, with a search for lower electronic states, 2 runs (66 to 69 atoms): 109 to 182 s each on 16 vCPUs (AMD EPYC, Intel Xeon).", "optB88-vdW single point on a slab in our DFT code, with a search for lower electronic states, 2 runs (66 to 69 atoms): 31 to 50 s each on 16 vCPUs (AMD EPYC).", "RPBE single point on a slab in our DFT code, with a search for lower electronic states, 2 runs (66 to 69 atoms): 29 to 45 s each on 16 vCPUs (AMD EPYC).", "searches for saddles and their ends with a learned potential, and not DFT (69 atoms): 17 s on one shared H100.", "rev-vdW-DF2 force constants of an adsorbate by finite differences in our DFT code (69 atoms): 522 s on 16 vCPUs (Intel Xeon)."]}